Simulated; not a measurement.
{"formula": "Cu2MgRh4S8", "space_group": "R-3m", "property": "relaxed structure and formation energy", "method": {"name": "r²SCAN", "program": "dft", "known_error": "On compounds other than oxides and halides in our tests, it missed measured formation enthalpies by 0.06 eV per atom and volumes by 1.6% on average. Its competing phases and elements may have used one too. Put on one zero, their energies agreed within 0.13 meV per atom in nine of ten, but about one magnetic run in fifty ended in another state."}, "notes": ["A learned potential took the relaxation's first steps, and DFT finished it. No distortion of lower symmetry was looked for, except any that an order of spins or orbitals brings, so the crystal may be unstable against one.", "The hull is built from a list of measured and predicted phases of these elements, in the same method. Most of those were relaxed by a learned potential and then loosely by DFT, which in a few left the potential's cell as it was.", "In our tests the cohesive energies of 22 transition metals missed by 0.4 eV per atom on average, and a compound carries its elements' errors in proportion.", "A label such as Rh1 counts that element's sites, in the structure's order.", "The relaxed crystal is itself among the listed phases, one from the Materials Project.", "r²SCAN puts Cu's and Ag's filled d levels too high, so such a compound's gap is typically 0.6 to 1.1 eV too narrow, and can close."], "caution": "Some of these results are doubtful; see the notes after them.", "structure": {"cell": {"a": 6.958, "c": 17.733}, "sites": [["Cu", "6c", 0, 0, 0.1402], ["Mg", "3a", 0, 0, 0], ["Rh", "3b", 0, 0, 0.5], ["Rh", "9e", 0.5, 0, 0], ["S", "6c", 0, 0, 0.2643], ["S", "18h", 0.1533, 0.8467, 0.5861]], "relaxed_in": "r²SCAN", "before_relaxation": {"source": "a calculated one from the Materials Project", "space_group": "R-3m", "cell": {"a": 7.009, "c": 17.866}, "sites": [["Cu", "6c", 0, 0, 0.1407], ["Mg", "3a", 0, 0, 0], ["Rh", "3b", 0, 0, 0.5], ["Rh", "9e", 0.5, 0, 0], ["S", "6c", 0, 0, 0.2648], ["S", "18h", 0.1522, 0.8478, 0.5866]]}}, "values": {"formation_energy_eV_per_atom": -0.645, "energy_above_hull_meV_per_atom": 59, "cohesive_energy_eV_per_atom": 4.3, "band_gap_eV": 0.34, "gap_is_direct": false, "least_direct_gap_eV": 0.41, "density_g_per_cm3": 5.49, "volume_Å3_per_atom": 16.52, "magnetic_order": "none", "dimensions_of_bonding": 3, "is_polar": false, "nearest_neighbours_Å": {"Cu–S": 2.2, "Rh–S": 2.35, "Cu–Mg": 2.49}, "neighbours": {"Cu": "4 S (1 at 2.20 and 3 at 2.41 Å) and 1 Mg at 2.49 Å [CuS₄ tetrahedron, angles 102 to 116°]", "Mg": "2 Cu at 2.49 Å and 6 S at 2.60 Å [MgS₆ octahedron]", "Rh1": "6 S at 2.40 Å [RhS₆ octahedron, angles 84 to 96°]", "Rh2": "6 S (2 at 2.35 and 4 at 2.40 Å) [RhS₆ octahedron, angles 83 to 97°]", "S1": "1 Cu at 2.20 Å and 3 Rh at 2.35 Å", "S2": "3 Rh at 2.40 Å, 1 Cu at 2.41 Å and 1 Mg at 2.60 Å"}, "shortest_distances_of_other_pairs_Å": {"Mg–Rh": 3.48, "Rh–Rh": 3.48, "Cu–Rh": 3.97}, "lowest_mixture_of_other_formulas": [{"formula": "CuRh2S4", "space_group": "Fd-3m", "share_of_atoms": 0.583, "formation_energy_eV_per_atom": -0.576, "structure_is_from": "the Materials Project"}, {"formula": "Rh3S4", "space_group": "C2/m", "share_of_atoms": 0.233, "formation_energy_eV_per_atom": -0.619, "structure_is_from": "the Materials Project"}, {"formula": "MgS", "space_group": "Fm-3m", "share_of_atoms": 0.133, "formation_energy_eV_per_atom": -1.677, "structure_is_from": "the Materials Project"}, {"formula": "Cu", "share_of_atoms": 0.05}], "energy_above_that_mixture_meV_per_atom": 59}, "notes_on_the_results": {"notes": ["With a gap as narrow as this crystal's, r²SCAN can put the wrong valley lowest, as it does in Ge.", "Through its 4 S, Cu shares a face with 1 Mg, and corners with 12 Rh. Through its 6 S, Mg shares faces with 2 Cu, edges with 6 Rh, and corners with 6 Rh. Through its 6 S, Rh1 shares edges with 6 Rh, and corners with 6 Cu and 6 Mg. Through its 6 S, Rh2 shares edges with 2 Mg and 6 Rh, and corners with 6 Cu.", "The formation energy is relative to fcc Cu, hcp Mg, fcc Rh and orthorhombic S₈.", "Learned potentials relaxed some other structures of this formula and put them higher, and DFT didn't calculate them, so one may still be lower. The nearest is in space group Imm2, and is estimated to lie about 55 meV per atom higher.", "No lower state came from starting with parallel or opposed spins.", "The band gap is indirect, from a point near k = (0.25, 0.38, 1) to the zone-boundary point k = (0, 0.5, 1). At their nearest, the two edges' k-points lie 0.23 Å⁻¹ apart. The least direct gap lies at the zone-boundary point k = (0, 0.5, 1). Here k is in the reciprocal axes of the conventional cell."]}, "run_times": {"relaxation_and_ground_state": ["The learned potential PET-MAD, first guess at the structure, which DFT may not use (15 atoms): 17 s on 4 vCPUs (AMD EPYC).", "r²SCAN single point, 7 runs: from 8 s (15 atoms, 4×4×4 k-mesh, light settings) to 55 s (30 atoms, 32 k-points, spin-polarised, light settings) on 4 vCPUs (AMD EPYC), summing to 2.4 min.", "r²SCAN single point, 2 runs (30 atoms, 32 k-points, spin-polarised, light settings): 12 to 16 s each on 16 vCPUs (AMD EPYC).", "r²SCAN relaxation (15 atoms, 108 k-points, 5 steps): 10 s on 16 vCPUs (AMD EPYC).", "r²SCAN single point with band energies (15 atoms, 98 k-points, bands at 67 k-points): 8 s on 16 vCPUs (AMD EPYC).", "r²SCAN single point with band energies (15 atoms, 98 k-points, bands at 13 k-points): 12 s on 4 vCPUs (AMD EPYC).", "Together these used 24 vCPU-minutes."]}}